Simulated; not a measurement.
{"formula": "Cs2BaCu2H6", "space_group": "C2/m", "property": "spin–orbit splittings at the band edges", "method": {"name": "r²SCAN with spin–orbit coupling", "program": "dft", "known_error": "In our tests on 11 semiconductors with no atom heavier than tellurium, r²SCAN's split-off energies were typically 5% under the measured ones (in Carrier and Wei, arXiv:cond-mat/0403409), while its gaps are usually too narrow, and its spin splittings have had only one test against measurement (Sakano et al., arXiv:1205.3005)."}, "notes": ["The bands, and so the gap, were made self-consistent with spin–orbit coupling, with no atom moved.", "The crystal has an inversion, which with time reversal keeps every level twofold, so no band's spins are split.", "Coordinates of k are in the reciprocal axes of the conventional cell.", "The remaining notes are on the crystal's structure and ground state.", "The gap in r²SCAN is typically 20 to 30% too narrow, by our tests."], "structure": {"cell": {"a": 10.748, "b": 5.929, "c": 7.868, "beta": 113.59}, "sites": [["Cs", "4i", 0.1981, 0, 0.6422], ["Ba", "2a", 0, 0, 0], ["Cu", "4i", 0.4373, 0, 0.231], ["H", "4i", 0.2756, 0, 0.1537], ["H", "8j", 0.0229, 0.2703, 0.2752]], "relaxed_in": "r²SCAN", "starting_structure": "a calculated one from the Alexandria database"}, "values": {"r²SCAN_gap_without_the_coupling_eV": 1.47, "r²SCAN_gap_with_the_coupling_eV": 1.46, "valence_top_at": "near k = (0.83, 0, 0.08)", "conduction_bottom_at": "near k = (0.67, 0, 0.06)", "valence_spin_splitting_meV": 0, "valence_spin_splitting_coefficient_α_eV_Å": 0, "conduction_spin_splitting_meV": 0, "conduction_spin_splitting_coefficient_α_eV_Å": 0}, "ground_state": {"method": "r²SCAN", "program": "dft", "energy_above_hull_meV_per_atom": 101, "magnetic_order": "none"}, "notes_on_the_results": {"notes": ["Without the coupling, neither edge is a threefold level that lies clear of the other bands, so no split-off energy is given."]}, "run_times": {"this_property": ["r²SCAN+SOC single point with band energies (11 atoms, 48 k-points, with a search for the band edges over many further k-points): 11 s on 16 vCPUs (Intel Xeon)."]}}